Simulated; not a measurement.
{"formula": "BaMoF5", "space_group": "P2_12_12_1", "property": "magnetic ordering temperature, exchange couplings and magnons", "method": {"name": "r²SCAN+U (U = 2.7 eV on Mo) fit to collinear orders' energies, with a classical Monte Carlo", "program": "The DFT code and UppASD 6.0.2", "known_error": "On oxides and fluorides with a U it was mostly too low, and came within a quarter of the measured ordering temperature for 7 of 9 in our first test but only 1 of 11 in a second, where it gave 0.1 to 2 times the measured one, and it was far too high for a ferromagnetic iodide."}, "notes": ["These values belong to the calculated collinear order, which may well not be the real one, and another order would have others.", "The couplings are from the energies of collinear orders, with the relaxed crystal held. 15 runs were made, in cells of up to 56 atoms. The k-meshes have 12 to 24 points.", "The model leaves out anisotropy, which can hold a collinear order against a small gain.", "The Curie–Weiss temperature is much rougher than an ordering temperature, and can have the wrong sign where couplings compete.", "A coupling's neighbours are the number of such pairs that an atom of its first site has, on average.", "With the same couplings, quantum spins S would have mean-field and Curie–Weiss temperatures (S + 1)/S times as large as these classical ones.", "With a U the couplings and magnons may still be too strong. Classical spins order too low, which can hide that in the temperature.", "The remaining notes are on the crystal's structure and ground state.", "The gap in r²SCAN+U may be too narrow, but a U on Mo or W can also open a gap in a crystal that is really a metal.", "r²SCAN+U can choose the wrong magnetic order, or give one to a crystal that really has none."], "caution": "Some of these results are doubtful; see the notes after them.", "structure": {"cell": {"a": 4.803, "b": 6.114, "c": 14.131}, "sites": [["Ba", "4a", 0.3481, 0.1476, 0.1608], ["Mo", "4a", 0.0323, 0.1299, 0.411], ["F", "4a", 0.1415, 0.8829, 0.0094], ["F", "4a", -0.1271, 0.8825, 0.4907], ["F", "4a", 0.3167, 0.6312, 0.1705], ["F", "4a", 0.3113, 0.1094, 0.825], ["F", "4a", 0.3088, 0.6203, 0.8287]], "relaxed_in": "r²SCAN+U (U = 2.7 eV on Mo)", "starting_structure": "a guess, made by putting other elements into another crystal's structure, and relaxing or resizing it with learned potentials"}, "values": {"curie_temperature_K": null, "mean_field_temperature_K": null, "curie_weiss_temperature_K": -0.66, "model_keeps_the_order": false, "magnon_bandwidth_meV": null, "mean_spins_with_what_they_induce_μB": {"Mo": 3.0}, "chief_couplings": [{"pair": "Mo–Mo", "distance_Å": 3.77, "neighbours": 2, "J_meV": 0.14}, {"pair": "Mo–Mo", "distance_Å": 4.8, "neighbours": 2, "J_meV": -0.25}, {"pair": "Mo–Mo", "distance_Å": 5.49, "neighbours": 2, "J_meV": 0.09}, {"pair": "Mo–Mo", "distance_Å": 5.8, "neighbours": 2, "J_meV": -0.03}, {"pair": "Mo–Mo", "distance_Å": 6.11, "neighbours": 2, "J_meV": -0.04}, {"pair": "Mo–Mo", "distance_Å": 7.09, "neighbours": 2, "J_meV": -0.01}, {"pair": "Mo–Mo", "distance_Å": 7.54, "neighbours": 2, "J_meV": 0.0}]}, "ground_state": {"method": "r²SCAN+U", "program": "dft", "energy_above_hull_meV_per_atom": 0, "magnetic_order": "ferromagnetic", "kind_of_order_is_decided_in_this_method": false}, "notes_on_the_results": {"notes": ["They are fitted to E = −Σ J e·e over pairs of unit vectors, so a positive J favours parallel spins. There are 7 couplings, out to 7.5 Å, which take in those of longer bonds. The fit has no separate term for one bond within that reach, at 7.50 Å, so its coupling is either missing or taken in by others. The fit misses the energies by 0.00 meV per spin, where those energies span 0.80 meV per spin. One of the orders lies 0.39 meV per spin below the calculated order.", "All of one atom's couplings add up to: Mo −0.17 meV.", "Cooled in UppASD, the model ends in a spiral with a period of about 9.2 Å, 0.42 meV per spin below this order. In that state the Mo–Mo pairs at 3.77 Å that are parallel in this order have a mean cosine of +0.14, and the Mo–Mo pairs at 4.80 Å that are parallel in this order have a mean cosine of −0.96.", "In a classical Monte Carlo (UppASD) the cooled state orders at 0.94 K, against 2.6 K in mean field. Since that state isn't the collinear order that was calculated, neither of its temperatures is given as a value.", "The remaining notes are on the crystal's structure and ground state.", "The crystal's relaxation moved far from the starting structure.", "The magnetic order is undecided, since the lowest states are too close to rank with confidence.", "The gap depends on the order: in r²SCAN+U and on the same k-points, another state, with opposed spins and no net moment, has a gap that is 0.22 eV wider."]}, "run_times": {"this_property": ["r²SCAN+U single point, 14 runs (spin-polarised): from 14 s (28 atoms, 24 k-points) to 36 s (56 atoms, 16 k-points) on 16 vCPUs (AMD EPYC), summing to 5.3 min.", "r²SCAN+U single point (28 atoms, 24 k-points, spin-polarised): 52 s on 4 vCPUs (Intel Xeon).", "UppASD, classical Heisenberg Monte Carlo temperature scan with the model's ground state (4 spins and 28 couplings per cell, supercells of some thousands of spins): 77 s on 16 vCPUs (AMD EPYC).", "Together these used 1.8 vCPU-hours."]}}